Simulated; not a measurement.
{"formula": "DyAl2", "space_group": "Fd-3m", "property": "Bader charges", "method": {"name": "r²SCAN, with Bader's analysis of the density", "program": "our DFT code", "known_error": "In our tests on ten compounds of lanthanides with 4f in the core, our DFT code's charge on the lanthanide was 0.03 to 0.08 e higher than VASP's, and no other element's differed by more."}, "notes": ["A Bader charge is not an oxidation state: in a salt it's usually smaller, and in an alloy it also counts how the atoms share the space.", "Our own script averages the atoms' charges, and gives any maximum of the density on a bond between two like atoms of a non-metal or metalloid to those atoms.", "Electrons between the atoms, as in an electride, count as an atom's unless the density has a maximum there.", "The remaining notes are on the crystal's structure and ground state.", "Dy is calculated as trivalent, with its 4f electrons held in the core, so their moment and levels are left out. Its PAW file is pslibrary's, regenerated with an added f projector that was set by agreement with VASP."], "caution": "The crystal's structure or ground state is in some doubt; see the notes after the results.", "structure": {"origin_choice": 2, "cell": {"a": 7.828}, "sites": [["Dy", "8a", 0.125, 0.125, 0.125], ["Al", "16d", 0.5, 0.5, 0.5]], "relaxed_in": "r²SCAN", "starting_structure": "a calculated one from the Materials Project"}, "values": {"mean_charges_e": {"Dy": 1.24, "Al": -0.62}, "mean_basin_volumes_Å3": {"Dy": 18.4, "Al": 20.8}}, "ground_state": {"method": "r²SCAN", "program": "our DFT code", "energy_above_hull_meV_per_atom": 0, "magnetic_order_without_4f_moments": "none"}, "notes_on_the_results": {"notes": ["The remaining notes are on the crystal's structure and ground state.", "Learned potentials relaxed some other structures of this formula and put them higher, and DFT didn't calculate them, so one may still be lower."]}, "run_times": {"this_property": ["Our DFT code, r²SCAN single point with Bader charges (6 atoms, 9×9×9 k-mesh): 11 s on 4 vCPUs (AMD EPYC)."]}}